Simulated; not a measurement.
{"property": "binding of a point defect to a dislocation", "host": "GaAs", "host_structure": "zinc-blende", "dislocation": "Lomer edge dislocation", "burgers_vector": "1/2⟨110⟩, 4.01 Å long", "line": "⟨110⟩", "glide_plane": "{001}", "core": "Ga core", "form": "5/7 ring (rings as seen along the line)", "defect": "Sn in place of Ga", "series": ["Substitutes for Ga, and its vacancy, at the Lomer edge dislocation (Ga core) in GaAs, by defect", "Sn in place of Ga at the dislocations of GaAs, by dislocation"], "definition": "The defect's energy in the perfect crystal less that at its best place found at the core, each over the same cell without it, so that a positive value means attraction. The defect is defined by the atoms added and removed, and may take any shape. The main value has the Fermi level 47% of the way up each method's own gap, which is about as near to the middle as the clean cores stay neutral in HSE06, and on each side the charge that HSE06 makes stable there, among those found. The cores' own bands keep their filling.", "cell": "A periodic cell of 560 atoms, 16.0 Å long along the line, has two straight dislocations of opposite sign. Each lies 20 Å from the nearest other, and the cell was strained to cancel its mean stress, except along the line. The two cores are chemically unlike, and can carry opposite charges, which shifts each one's electrostatic potential. One dislocation takes the defect.", "method": "Plane-wave PAW DFT in our DFT code, at 0 K, with no vibrations or spin–orbit coupling. Every run has a cutoff of 330 eV (the middle of its fade, and below the program's default for many elements), with our DFT code's larger frozen core for As, and Gaussian smearing of 0.01 eV. r²SCAN relaxed the structures, at its own lattice. The values in HSE06 and a dielectric-dependent r²SCAN hybrid (8.6% exact exchange, which is 1/ε∞ in r²SCAN) are single points on those. Each supercell's energy follows our DFT code's search for lower electronic states, magnetic ones included. The reference is a perfect supercell of 576 atoms with the same length along the line. Forces are under 0.02 eV/Å, at the k-point (¼, ¼, ¼). Charged cells have Kumagai and Oba's correction, with r²SCAN's static permittivity (a mean of 13.7), and the two cells are aligned by the potential at the atoms farthest from the cores. A charge counts only where our own test finds its carriers bound to the defect, and not spread through the cell or along a core. A carrier that only a hybrid's own relaxation would trap is missed.", "search": "At the core the learned potential PET-MAD made 54 relaxations, from unlike sites and from random leaps. At each charge of the main search another learned potential relaxed 32 starts. DFT relaxed 12 structures: the lowest of those and some sites picked for their strain or bonding, and at other charges its own lowest and some with a bond opened. The perfect crystal was searched likewise, with 6 in DFT.", "known_errors": "This kind of calculation missed its small check against measurements. In Si, r²SCAN binds neutral O 44% and neutral B 90% more strongly than measured, and neutral Au 53% more weakly, though measurements average over sites. A weaker check of sites, mostly against images of nitride alloys, passed with 9 of 10: in eight cases in GaN, AlN and diamond (four from one experiment) r²SCAN puts the solute on the observed side of the core, as its size alone would, and in GaN it picks the dislocation that gathers more Al, but not the one that gathers more Mg. Binding energies in other hosts, and the charge levels, are unchecked. In 15 repeats, a cell with 1.8 times the atoms changed r²SCAN's binding by 0.025 eV (3%) on average, and by up to 0.08 eV (20%) for a charged dopant in GaAs. In 5, a longer line changed it by 0.016 eV (1%) on average. In 29 random cases, two searches from different seeds, one twice as wide and neither with exchanges of atoms, gave main values within 0.05 eV in 25. For a vacancy and an interstitial in SiC they differed by 0.6 and 0.7 eV (19 and 66%). In 6 cases the energy at some charge differed by over 0.1 eV, so the other charges and the levels are less sure. On 67 bindings in 14 semiconductors, r²SCAN in VASP differed by 0.024 eV (2%) on average, and at most by 0.18 eV (43%), for Cu in InP. That leaves out five in which VASP ended in another spin state, and those in which it gave no value. In 58 tests of r²SCAN, PBEsol and RPBE on small cells, these settings gave forces within 0.5% of those at 600 eV with the default cores.", "doubts": ["A charged defect's binding here includes the electrostatic potential of a charged line, which depends on the distance to the other core, and in a real crystal on its screening.", "Some of these results are doubtful; see the notes after them."], "charge": {"at_the_core": 1, "in_the_perfect_crystal": 1}, "binding_energy_eV": {"r²SCAN": 0.8, "HSE06": 0.84, "dielectric-dependent r²SCAN hybrid": 0.83}, "agreement": "All find attraction. They span 0.04 eV, or 5% of their mean size.", "by_charge": {"+1": {"r²SCAN at the core": "3 As + 1 Ga at 2.57–2.63 Å, 0.0 μB", "r²SCAN in the perfect crystal": "4 As at 2.60 Å, 0.0 μB", "binding_eV": {"r²SCAN": 0.8, "HSE06": 0.84}}, "0": {"r²SCAN at the core": "leaves electrons in a band", "r²SCAN in the perfect crystal": "leaves electrons in a band"}, "−1": {"r²SCAN at the core": "leaves electrons in a band", "r²SCAN in the perfect crystal": "3 As + 3 Ga at 2.63–3.19 Å, 0.0 μB, and metastable, as freeing carriers to a band gains 1.26 eV"}}, "charge_levels": {"about": "Transitions between the charges that count, in eV above the perfect crystal's valence edge, so with no shallow, hydrogen-like ones. HSE06 has only the charges that r²SCAN makes stable in or near its gap, at the core or in the crystal. The core's are given only within the window in which the clean core stays neutral, as judged by the clean array's bands and by opening a bond to trap two carriers.", "r²SCAN": {"crystal's_gap": 0.96, "in_the_perfect_crystal": "none found", "window": [0.24, 0.37], "at_the_core": "none found", "binding_eV_with_the_Fermi_level_at_the_window's_ends": [0.8, 0.8]}, "HSE06": {"crystal's_gap": 1.36, "in_the_perfect_crystal": "none found", "window": [0.28, 0.69], "at_the_core": "none found", "binding_eV_with_the_Fermi_level_at_the_window's_ends": [0.84, 0.84]}}, "by_place": {"about": "r²SCAN's binding at each unlike place that it relaxed, with the charge +1 there and in the perfect crystal. ", "columns": ["x from the core's middle (Å)", "y", "the clean site's volume (% over the crystal's)", "nearest atoms", "binding (eV)"], "rows": [[1.2, -1.6, 1.9, "3 As + 1 Ga at 2.57–2.63 Å", 0.8], [-2.4, 1.5, 10.4, "4 As at 2.63–2.80 Å", 0.48], [0.0, 4.2, 11.0, "4 As at 2.66–2.71 Å", 0.46], [0.0, -4.5, -10.6, "4 As at 2.53–2.55 Å", 0.31], [-10.1, 7.5, 0.0, "4 As at 2.57–2.62 Å", -0.02, "between the dislocations"]]}, "structures_in_r²SCAN": {"about": "Of the main states. Atoms are given in Å from the guest, with z along the line, and at the core y normal to {001}. The crystal's nearest neighbours are 2.45 Å apart. A Löwdin charge depends on its basis, and suits only a comparison of the two places.", "clean_core": {"period_ang": 4.01, "in_8.02_ang_of_line": {"rings_of_3_4_5_or_7_atoms": {"5": 4, "7": 4}, "atoms_without_their_four_usual_neighbours": {"Ga bonded to 3 As and 1 Ga": 4}}, "shortest_and_longest_bonds_ang": {"Ga–As": [2.37, 2.71], "Ga–Ga": [2.43, 2.44]}, "least_and_greatest_bond_angle_deg": [98, 133]}, "at_the_core": {"ang_from_the_core's_middle": 2.0, "side": "the extra half-plane's (compressed)", "clean_site's_Voronoi_volume_percent_over_the_crystal's": 1.9, "clean_site's_neighbours": {"As": 3, "Ga": 1}, "electron's_potential_energy_at_the_clean_site_over_the_far_atoms'_eV": 0.92, "nearest_atoms": "3 As + 1 Ga at 2.57–2.63 Å", "ang_off_its_site": 0.05, "host_atoms_that_moved_over_0.3_bonds": 0, "Lowdin_charge_e": 0.4, "moment_added_to_the_cell_muB": 0.0, "charge_correction_eV": 0.05, "atoms": ["Sn 0.00 0.00 0.00", "As 1.81 1.83 0.00", "As 0.65 -1.38 2.11", "As 0.65 -1.38 -2.11", "Ga -2.63 -0.11 0.00", "Ga -1.20 -2.87 2.02", "Ga -1.20 -2.87 -2.02", "As -3.02 -1.35 2.04", "As -3.02 -1.35 -2.04", "Ga 1.25 3.15 2.04", "Ga 1.25 3.15 -2.04", "Ga 3.95 0.35 0.00", "Ga 0.02 -0.01 4.06", "Ga 0.02 -0.01 -4.06", "Ga 2.64 -2.69 2.00", "Ga 2.64 -2.69 -2.00", "As -1.18 -4.18 0.00"]}, "in_the_perfect_crystal": {"nearest_atoms": "4 As at 2.60 Å", "ang_off_its_site": 0.0, "host_atoms_that_moved_over_0.3_bonds": 0, "Lowdin_charge_e": 0.5, "moment_added_to_the_cell_muB": 0.0, "charge_correction_eV": 0.05, "atoms": ["Sn 0.00 0.00 0.00", "As 1.23 -0.87 -2.12", "As 1.23 -0.87 2.12", "As -2.45 -0.87 0.00", "As 0.00 2.60 0.00", "Ga -0.02 0.02 -4.06", "Ga -0.02 0.02 4.06", "Ga -1.18 3.31 -2.05", "Ga -3.51 0.01 -2.05", "Ga -3.51 0.01 2.05", "Ga -1.18 3.31 2.05", "Ga 3.53 0.01 -2.01", "Ga 1.16 -3.34 2.01", "Ga 3.53 0.01 2.01", "Ga 1.16 -3.34 -2.01", "Ga -2.33 -3.34 0.00", "Ga 2.37 3.31 0.00"]}}, "notes_on_the_results": {"doubts": ["In r²SCAN the clean cell would itself take up charge at that Fermi level, so the neutral line isn't the true reference there.", "So whatever happens over about 5 Å from a core may owe more to the cell than to a lone dislocation."]}, "run_times": ["r²SCAN relaxation of the host alone in the dipole's cell, with a search for lower electronic states, in our DFT code (560 atoms): 49 s on one H200.", "a search of a defect's sites and shapes, with the learned potential PET-MAD, 2 runs (560 to 576 atoms): 151 to 180 s each on 16 vCPUs (AMD EPYC, Intel Xeon).", "r²SCAN relaxation of the defect in the dipole's cell, with a search for lower electronic states, in our DFT code, 12 runs (560 atoms): 45 to 83 s each on one H100.", "relaxations with a learned potential, and not DFT, 6 runs (560 to 576 atoms): 3 to 6 s each on one shared H100.", "HSE06 single point of the defect in the dipole's cell, with a search for lower electronic states, in our DFT code (560 atoms): 90 s on one H100.", "HSE06 single point of the host alone in the dipole's cell, with a search for lower electronic states, in our DFT code (560 atoms): 83 s on one H200.", "r²SCAN relaxation of carriers that the clean core traps, in the dipole's cell, with a search for lower electronic states, in our DFT code, 2 runs (560 atoms): 45 to 52 s each on one H200.", "HSE06 single point of carriers that the clean core traps, in the dipole's cell, with a search for lower electronic states, in our DFT code (560 atoms): 82 s on one H200.", "dielectric-dependent r²SCAN hybrid single point of the defect in the dipole's cell, with a search for lower electronic states, in our DFT code (560 atoms): 118 s on one H100.", "dielectric-dependent r²SCAN hybrid single point of the host alone in the dipole's cell, with a search for lower electronic states, in our DFT code (560 atoms): 116 s on one H200.", "r²SCAN relaxation of the host alone in the perfect supercell, with a search for lower electronic states, in our DFT code (576 atoms): 41 s on one H100.", "r²SCAN relaxation of the defect in the perfect supercell, with a search for lower electronic states, in our DFT code, 6 runs (576 atoms): 46 to 147 s each on one H100.", "HSE06 single point of the defect in the perfect supercell, with a search for lower electronic states, in our DFT code (576 atoms): 109 s on one H100.", "HSE06 single point of the host alone in the perfect supercell, with a search for lower electronic states, in our DFT code (576 atoms): 87 s on one H200.", "dielectric-dependent r²SCAN hybrid single point of the defect in the perfect supercell, with a search for lower electronic states, in our DFT code (576 atoms): 125 s on one H100.", "dielectric-dependent r²SCAN hybrid single point of the host alone in the perfect supercell, with a search for lower electronic states, in our DFT code (576 atoms): 114 s on one H200."]}